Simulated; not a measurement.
{"formula": "Zr3Ni12Al", "space_group": "P4/mmm", "property": "magnetic ground state among collinear orders", "method": {"name": "r²SCAN", "program": "dft", "known_error": "On metals of V to Ni other than oxides and halides in our tests, it told rightly whether a magnet has a net moment or is an antiferromagnet in 82 of 96, made strong magnets' net moments 14% too large on average, and gave moments to 13 of 22 that have no magnetic order. Its competing phases and elements may have used any of our builds. Put on one zero, their energies agreed within 0.13 meV per atom in nine of ten, but about one magnetic run in fifty ended in another state."}, "notes": ["The moments are spins alone, and a site's is that within a sphere whose radius is about 0.4 of its atom's shortest bond.", "A label such as Ni2 counts that element's sites, in the structure's order.", "Moments that are too large can reverse the polarisation's sign, as they do in iron.", "In our tests r²SCAN made most magnetic metals' net moments too large, a few by over half. A weak moment can be several times too large, and even a large one may not be real."], "caution": "Some of these results are doubtful; see the notes after them.", "structure": {"cell": {"a": 3.689, "c": 14.5}, "sites": [["Zr", "1a", 0, 0, 0], ["Zr", "2g", 0, 0, 0.2595], ["Ni", "1c", 0.5, 0.5, 0], ["Ni", "1d", 0.5, 0.5, 0.5], ["Ni", "2h", 0.5, 0.5, 0.2562], ["Ni", "4i", 0, 0.5, 0.1284], ["Ni", "4i", 0, 0.5, 0.3861], ["Al", "1b", 0, 0, 0.5]], "relaxed_in": "r²SCAN", "starting_structure": "a calculated one from the Alexandria database"}, "values": {"magnetic_order": "ferromagnetic", "kind_of_order_is_decided_in_this_method": false, "net_moment_μB_per_formula_unit": 0.23, "magnetisation_T": 0.013, "site_moments_μB": {"Ni2": 0.14, "Ni5": 0.04}, "spin_polarisation_at_fermi_level_percent": -56, "list_of_orders": [{"order": "parallel spins", "energy_meV_per_magnetic_atom": 0}, {"order": "no moments", "energy_meV_per_magnetic_atom": 3.6}]}, "ground_state": {"method": "r²SCAN", "program": "dft", "energy_above_hull_meV_per_atom": 20}, "notes_on_the_results": {"notes": ["By their coarse meshes of k-points, the list's energies can be several meV off.", "The polarisation is averaged over about 0.1 eV, and is negative since it favours the minority spin.", "The magnetic order is undecided, since the lowest states are too close to rank with confidence. The values are for one of them. DFT often gives a metal weak moments that the real one lacks, so this one's may not be real.", "No state is clearly lower than this one, of those found from seven collinear starts. The list's distances and energies, per magnetic atom, are from rougher runs with fewer k-points, on the structure relaxed from parallel spins. With the full k-points, and relaxed only where that promised a gain, the best other state lies 2.7 meV per magnetic atom higher. One rougher run, whose opposed spins are slight within the atomic spheres, ended level with parallel spins, and isn't counted among the other states. The atoms that count as magnetic here are 1/12 of the Ni."]}}